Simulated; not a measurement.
{"formula": "CaZn2Ge2", "space_group": "I4/mmm", "property": "phonon-limited electrical resistivity", "method": {"name": "An attempt at harmonic phonons and their coupling to the electrons by linear response in r²SCAN, without spin–orbit coupling", "program": "dft", "known_error": "In our tests, several metals that have been made had an imaginary phonon in PBEsol, and of the 48 that didn't, three had one in r²SCAN."}, "notes": ["The remaining notes are on the crystal's structure and ground state.", "A real form can lie above another if it is made at high pressure or temperature. DFT can also misrank two forms, as r²SCAN puts rutile above anatase, and hcp Co above bcc."], "caution": "The crystal's structure or ground state is in some doubt; see the notes after the results.", "structure": {"cell": {"a": 4.259, "c": 10.576}, "sites": [["Ca", "2a", 0, 0, 0], ["Zn", "4d", 0, 0.5, 0.25], ["Ge", "4e", 0, 0, 0.3827]], "relaxed_in": "r²SCAN", "starting_structure": "a measured one from the Crystallography Open Database"}, "values": {"resistivity_300K_microohm_cm": null}, "ground_state": {"method": "r²SCAN", "program": "dft", "energy_above_hull_meV_per_atom": 23, "magnetic_order": "none"}, "notes_on_the_results": {"notes": ["No value is given. In r²SCAN it has an imaginary harmonic phonon, of 7.5i meV at Γ. The crystal may distort, or be held by its atoms' own motion, or the functional may be wrong. Over the two modes of that frequency, Ge has 59% of the atoms' mean square displacement and Zn 41%. That displacement is 100% in the plane of a and b. Of the mean square motion between Ge and its nearest neighbours (Zn and Ge), nearly all is across the bonds.", "The remaining notes are on the crystal's structure and ground state.", "Another structure of this formula, one from Alexandria in space group P4/nmm, lies 6 meV per atom below the crystal."]}, "run_times": {"this_property": ["r²SCAN single point, 2 runs (5 atoms): 5 s (128 k-points) and 5 s (864 k-points) on 4 vCPUs (AMD EPYC).", "r²SCAN relaxation (5 atoms, 400 k-points, 2 steps): 10 s on 4 vCPUs (AMD EPYC).", "r²SCAN DFPT electron–phonon coupling with its ground state, Boltzmann resistivity and Eliashberg equations, stopped early after an imaginary phonon (5 atoms, 432 k-points, 16-point q-mesh): 61 s on 16 vCPUs (AMD EPYC).", "Together these used 18 vCPU-minutes."]}}